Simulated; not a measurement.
{"formula": "Pt2In2O7", "space_group": "Fd-3m", "property": "electronic permittivity and Born charges", "method": {"name": "HSE06 perturbation theory, with the ions held, on the structure from r²SCAN", "program": "dft", "known_error": "In our tests of HSE06 on 19 crystals without moments, the electronic permittivity was typically 2% from the measured one, and at worst 35% too low."}, "notes": ["The indices and the reflectance, at normal incidence, hold well below the gap and above the vibrations, and the polarisability is by Clausius and Mossotti's relation.", "Tensors have x along a and y in the plane of a and b, and a Born tensor is that of the atom at its site's listed position, with a row for each direction of the field. An element's sites are numbered in the structure's order.", "The structure's stability wasn't tested in HSE06.", "The values leave out spin–orbit coupling.", "The remaining notes are on the crystal's structure and ground state.", "In our tests on compounds of Rh, Ir, Pd, Pt or Au with oxygen or a halogen, the gap in r²SCAN was typically 30 to 50% narrower than HSE06's, which may itself be too wide.", "With spin–orbit coupling a gap in r²SCAN is usually too narrow, so it needn't be nearer the real one than the gap without."], "structure": {"origin_choice": 2, "cell": {"a": 9.993}, "sites": [["Pt", "16c", 0, 0, 0], ["In", "16d", 0.5, 0.5, 0.5], ["O", "8b", 0.375, 0.375, 0.375], ["O", "48f", 0.3426, 0.125, 0.125]], "relaxed_in": "r²SCAN", "starting_structure": "a calculated one from the Materials Project"}, "values": {"electronic_permittivity": 6.07, "refractive_index": 2.46, "principal_refractive_indices": [2.464, 2.464, 2.464], "birefringence": 0.0, "reflectance_below_the_gap": 0.179, "electronic_polarisability_Å3_per_formula_unit": 18.7, "electronic_permittivity_tensor": [[6.07, 0, 0], [0, 6.07, 0], [0, 0, 6.07]], "born_charges_e": [{"site": "Pt", "mean": 2.6, "tensor": [[2.6, -0.71, -0.71], [-0.71, 2.6, -0.71], [-0.71, -0.71, 2.6]]}, {"site": "In", "mean": 3.63, "tensor": [[3.63, -0.11, -0.11], [-0.11, 3.63, -0.11], [-0.11, -0.11, 3.63]]}, {"site": "O1", "mean": -2.25}, {"site": "O2", "mean": -1.7, "tensor": [[-1.16, 0, 0], [0, -1.97, 1.01], [0, 1.01, -1.97]]}]}, "ground_state": {"method": "r²SCAN", "program": "dft", "energy_above_hull_meV_per_atom": 0, "magnetic_order": "none"}, "notes_on_the_results": {"notes": ["The DFT code puts the error of ε∞ from its k-points at 0.14, or 2.3% of its mean, which is within the 5% that we allow."]}, "run_times": {"this_property": ["HSE06 single point (22 atoms, 16 k-points): 10 s on 16 vCPUs (Intel Xeon).", "HSE06 DFPT permittivity and Born charges with their ground state (22 atoms, 16 k-points, 32-point k-mesh for the field's response in a reduced basis, 2×2×2 k-mesh for the exact exchange in that response): 26 min on 16 vCPUs (Intel Xeon).", "Together these used 7.0 vCPU-hours."]}}